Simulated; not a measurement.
{"formula": "Y3ScAl4", "space_group": "P4/mmm", "property": "surface energy and work function", "of": {"face": "(1 0 0)", "terminations": ["half a plane of Al, with Y3Sc at 1.77 Å beneath it as cut", "half a plane of Al, with Y3Sc at 1.77 Å beneath it as cut"]}, "method": {"name": "r²SCAN on a slab", "program": "dft", "known_error": "In our r²SCAN tests, work functions were 0.2 eV too low on average and up to 0.7 (37 faces of 16 crystals), and five elements' mean surface energies within 21% of measurement; compounds' are untested."}, "notes": ["The surface stress is rough: in our test on one face of a metal, it went from 0.8 to 1.9 N/m with the mesh and the thickness.", "The cut leaves half of one plane on each side, and a face that ends in a whole plane can have very different values.", "The cut breaks 23.8 Y–Al (3.11 to 3.14 Å), 7.9 Sc–Al (2.93 Å), 5.9 Y–Y (3.54 Å) and 2.0 Sc–Sc (3.54 Å) bonds per nm², for the two new faces together.", "The slab's two sides end in the same planes, but their atoms may lie differently, so its energy and stress are their means, and any pair of numbers has one for each.", "The slab is bare and stoichiometric. A learned potential (PET-OMat) chose its cut and starting positions, from which r²SCAN relaxed it, with its middle held. A reconstruction may have been missed, and no other thickness was tried."], "structure": {"cell": {"a": 3.537, "c": 14.27}, "sites": [["Y", "1a", 0, 0, 0], ["Y", "2g", 0, 0, 0.2597], ["Sc", "1b", 0, 0, 0.5], ["Al", "2h", 0.5, 0.5, 0.1302], ["Al", "2h", 0.5, 0.5, 0.3925]], "relaxed_in": "r²SCAN", "starting_structure": "a calculated one from the Alexandria database", "slab": {"atoms": 24, "thickness_A": 10.6, "surface_cell": {"a": 3.54, "b": 14.27, "gamma": 90.0}}}, "values": {"mean_surface_energy_J_per_m2": 1.45, "work_function_eV": [3.78, 3.92], "mean_tensile_surface_stress_averaged_over_directions_N_per_m": 0.6, "outer_atoms_move_out_from_slab_middle_A": [{"Al": -0.23}, {"Al": -0.15}]}, "ground_state": {"method": "r²SCAN", "program": "dft", "energy_above_hull_meV_per_atom": 42, "magnetic_order": "none"}, "notes_on_the_results": {"notes": ["Another cut of this face gives 1.49 J/m², as the mean of its two sides."]}, "run_times": {"this_property": ["The learned potential PET-OMat, first guess at the structure, which DFT may not use (8 atoms): 12 s on 4 vCPUs (AMD EPYC).", "The learned potential PET-OMat, screening and relaxations of candidate slabs, 3 runs (at most 112 atoms): from 39 s (1 face) to 3.7 min (15 faces) on 16 vCPUs, summing to 5.0 min.", "r²SCAN relaxation in a fixed cell, 2 runs (8 atoms, 121 k-points, cell with vacuum, 4 steps): 43 to 47 s each on 4 vCPUs (AMD EPYC).", "r²SCAN relaxation in a fixed cell, 5 runs (cell with vacuum): from 39 s (24 atoms, 33 k-points, 4 steps) to 2.5 min (48 atoms, 22 k-points, 6 steps) on 16 vCPUs (Intel Xeon), summing to 6.6 min.", "r²SCAN single point, 5 runs (8 atoms): from 31 s (1,280 k-points) to 67 s (1,216 k-points) on 4 vCPUs (AMD EPYC), summing to 3.9 min.", "r²SCAN single point, 6 runs: from 47 s (16 atoms, 608 k-points) to 1.8 min (48 atoms, 32 k-points, cell with vacuum) on 16 vCPUs (Intel Xeon), summing to 6.5 min.", "Together these used 5.2 vCPU-hours.", "These runs were for 7 cuts of its faces together."]}}